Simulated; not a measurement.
{"formula": "HfO(SO4)", "space_group": "Pnma", "property": "relaxed structure and formation energy", "method": {"name": "r²SCAN", "program": "dft", "known_error": "On oxides and halides in our tests, it missed measured formation enthalpies by 0.07 eV per atom and volumes by 1% on average. Its competing phases and elements may have used any of our builds. Put on one zero, their energies agreed within 0.13 meV per atom in nine of ten, but about one magnetic run in fifty ended in another state."}, "notes": ["The values with spin–orbit coupling rest on a further run, with no atom moved. All the others leave it out.", "The hull is built from a list of measured and predicted phases of these elements, in the same method. Most of those were relaxed by a learned potential and then loosely by DFT, which in a few left the potential's cell as it was.", "In our tests the cohesive energies of 22 transition metals missed by 0.4 eV per atom on average, and a compound carries its elements' errors in proportion.", "A label such as O1 counts that element's sites, in the structure's order.", "The formation energy is relative to hcp Hf, orthorhombic S₈ and O₂ molecules.", "The gap in r²SCAN is typically 20 to 30% too narrow, by our tests."], "caution": "Some of these results are doubtful; see the notes after them.", "values": {"formation_energy_eV_per_atom": -2.422, "energy_above_hull_meV_per_atom": 8, "cohesive_energy_eV_per_atom": 5.78, "band_gap_eV": 4.82, "gap_is_direct": true, "least_direct_gap_eV": 4.82, "density_g_per_cm3": 4.35, "volume_Å3_per_atom": 15.84, "magnetic_order": "none", "formation_energy_with_spin_orbit_eV_per_atom": -2.42, "band_gap_with_spin_orbit_eV": 4.75, "least_direct_gap_with_spin_orbit_eV": 4.75, "dimensions_of_bonding": 3, "is_polar": false, "nearest_neighbours_Å": {"S–O": 1.46, "Hf–O": 1.91}, "neighbours": {"Hf": "6 O at 1.91 to 2.24 Å [HfO₆ octahedron, uneven bonds, angles 84 to 95°]", "S": "4 O (2 at 1.46, 1 at 1.47 and 1 at 1.48 Å)", "O1": "2 Hf at 1.91 Å (180° apart)", "O2": "1 S at 1.47 Å and 1 Hf at 2.09 Å (S–O–Hf 173°)", "O3": "1 S at 1.48 Å and 1 Hf at 2.10 Å (S–O–Hf 164°)", "O4": "1 S at 1.46 Å and 1 Hf at 2.24 Å (S–O–Hf 165°)"}, "shortest_distances_of_other_pairs_Å": {"Hf–Hf": 3.83}, "lowest_mixture_of_other_formulas": [{"formula": "Hf(SO4)2", "space_group": "Pnma", "share_of_atoms": 0.786, "formation_energy_eV_per_atom": -2.056, "structure_is_by_analogy": true}, {"formula": "HfO2", "space_group": "P2_1/c", "share_of_atoms": 0.214, "formation_energy_eV_per_atom": -3.802, "structure_is_from": "the Materials Project"}], "energy_above_that_mixture_meV_per_atom": 8}, "structure": {"cell": {"a": 11.591, "b": 5.527, "c": 6.923}, "sites": [["Hf", "4c", 0.0606, 0.25, 0.1619], ["S", "4c", 0.3461, 0.25, 0.9737], ["O", "4a", 0, 0, 0], ["O", "4c", 0.2247, 0.25, 0.037], ["O", "4c", 0.4191, 0.25, 0.1483], ["O", "8d", 0.1323, 0.5304, 0.3617]], "relaxed_in": "r²SCAN", "before_relaxation": {"source": "a guess, made by putting other elements into another crystal's structure, and relaxing or resizing it with learned potentials", "space_group": "Pnma", "cell": {"a": 11.617, "b": 5.523, "c": 6.91}, "sites": [["Hf", "4c", 0.0618, 0.25, 0.1623], ["S", "4c", 0.3466, 0.25, 0.9738], ["O", "4a", 0, 0, 0], ["O", "4c", 0.2259, 0.25, 0.0402], ["O", "4c", 0.4211, 0.25, 0.1467], ["O", "8d", 0.1332, 0.5302, 0.3613]]}}, "notes_on_the_results": {"notes": ["A learned potential took the relaxation's first steps, and DFT finished it. Its relaxation looked for no distortion of lower symmetry, except any that an order of spins or orbitals brings. A separate calculation of its harmonic phonons, in the same method, gave an imaginary mode. That may mean that the crystal would distort at 0 K. These values are for the structure as given.", "Through its 6 O, Hf shares corners with 2 Hf (Hf–O–Hf 180°) and 4 S. Through its 4 O, S shares corners with 4 Hf.", "Another structure of this formula, one built by analogy with a form of TiSO₅, in space group C2/c, lies 10 meV per atom above the crystal.", "The relaxed crystal is itself among the listed phases, one built by analogy with a form of TiSO₅.", "No moments survive from a start with parallel spins.", "The band gap is direct, at Γ."]}, "run_times": {"relaxation_and_ground_state": ["The learned potential PET-MAD, first guess at the structure, which DFT may not use (28 atoms): 13 s on 4 vCPUs (Intel Xeon).", "r²SCAN single point, 2 runs (28 atoms): 13 s (18 k-points) and 33 s (24 k-points, spin-polarised) on 4 vCPUs (AMD EPYC).", "r²SCAN single point (28 atoms, 80 k-points): 15 s on 16 vCPUs (AMD EPYC).", "r²SCAN relaxation (28 atoms, 24 k-points, 6 steps): 14 s on 16 vCPUs (AMD EPYC).", "r²SCAN single point with band energies (28 atoms, 24 k-points, bands at 60 k-points): 17 s on 16 vCPUs (AMD EPYC).", "r²SCAN single point with band energies (28 atoms, 24 k-points, bands at 10 k-points): 24 s on 4 vCPUs (AMD EPYC).", "r²SCAN+SOC single point with band energies (28 atoms, 18 k-points, bands at 11 k-points): 22 s on 16 vCPUs (AMD EPYC).", "Together these used 24 vCPU-minutes."]}}